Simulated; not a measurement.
{"step": "SiHCl3* → SiHCl2* + Cl*", "covered_by": "F*, 18 in the cell, or 14.5 a nm²", "face": "tetragonal MoSi₂(112)", "about": "Part of a network of reactions for the thermal atomic layer deposition of MoSi2 on itself. The slab was cut from the crystal at rev-vdW-DF2's lattice (a = 3.215, c = 7.867 Å), and is 8.3 Å thick, with its lowest 57% of atoms held and Si outermost. In rev-vdW-DF2 it had the lowest surface energy of 19 endings of 9 low-index faces that aren't polar, each in its smallest cell, at chemical potentials midway between those of the film's equilibria with its two neighbouring solids. In rev-vdW-DF2's tests of this slab with Cl, CO and an adatom, a finer k-mesh than the energies' moved an energy of adsorption by up to 0.02 eV (1.8%), a wider cell (where the site was the same) by 0.03 eV (2.3%), and more held layers by 0.09 eV (7.4%), where the percentages are of those energies' mean size. Its outer atoms shift off their symmetric places, in patterns that lie within 0.02 eV a cell of one another. The film is taken to be this form of the crystal, though it may grow in another, or be amorphous.", "method": "Plane-wave PAW DFT in our DFT code. rev-vdW-DF2 made the structures and vibrations, from starts that learned potentials proposed, and r²SCAN+rVV10, optB88-vdW and RPBE are single points on those structures. optB88-vdW is close kin to rev-vdW-DF2, so their agreement shows little. RPBE has no dispersion, so it binds large fragments too weakly, to the slab and to each other. A star marks what is adsorbed. Energies are electronic, with no zero-point energy unless they say so. PET-MAD ran with D3 dispersion. The slab is Mo24Si60, with its lowest 48 atoms held, in a cell of 1.24 nm² by 27.5 Å, with a dipole correction. Its k-mesh is 2×2 shifted for structures and 3×3 for energies, which are extrapolated from a Gaussian smearing of 0.2 eV. Each energy had a search for lower electronic states. rev-vdW-DF2's also tested for a magnet, and the other methods have spin only where it found one. In a bond or a structure the slab's atoms are marked (s) and the layer's (l), and z is from the slab's highest atom under the layer alone. Atoms count as bonded within 1.22 times the sum of their covalent radii plus 0.1 Å, and hollows of different stacking aren't told apart. Wavenumbers are with the slab held still, so by the reduced mass the stretch of a bond to one of its atoms is too low, by up to about half where that atom is much the lighter. The layer is held still too, so the stretch of a heavy atom's bond to one of its light atoms can be several times too low. The layer's copies are spectators, and whatever the equation names is added to them. Every structure has that same count, which stay whole on the slab but are arranged anew, and its energy is taken against the layer alone, as its own search arranged it, which needn't be the lowest way. What is added can squeeze the spectators into the rest of a small cell, which can cost more than on a wide face at this coverage. Only a metal atom that is added, bare or in a complex, may bond to spectators, and not if one of its ligands is their like. Any other bond to one counts as another species, and so as another step. Whether such a layer would form, or last at a process's temperature, isn't tested here. Each reactant and product is at its lowest found, in a cell of its own with the whole layer. But SiHCl3* was sought by landing the free molecule, so a lower form may lie behind a barrier. A path may pass through such a form, and the values still count from the given one.", "the_layer_alone_in_rev-vdW-DF2": {"copies_by_their_bonds": {"F to 1 Si": 13, "F to 1 Mo and 1 Si": 3, "F to 2 Si": 2}, "it_rebuilds_the_face": "It moves atoms of the slab by up to about 1.5 Å."}, "search": "The learned potential PET-MAD began 36 scans and 80 guesses with the bonds half made, tried tops in 144 further arrangements of the spectators, and refined the lowest. DFT tried 2 of its lowest paths, and a lower one may exist. Moves between sites, of the spectators too, are taken to be faster than the step.", "known_errors": ["Against 15 barriers of small molecules on Ru, Rh, Ir and NiAl, derived from measurements (three are those of functionals that match molecular beams, one of them RPBE), the mean absolute error was 0.41 eV (46% of the mean size) in rev-vdW-DF2, 0.50 (55%) in r²SCAN+rVV10, 0.35 (39%) in optB88-vdW and 0.16 (18%) in RPBE. On average rev-vdW-DF2 put the 7 from the gas 0.56 eV (77%) too low, the 5 splittings on the surface 0.29 eV (31%) too low and the 3 recombinations 0.28 eV (22%) too high. In rev-vdW-DF2, 29 differences between them of over 0.2 eV (0.87 on average) were 58% off, and 86% had the right sign. So rev-vdW-DF2 missed our pass mark (0.2 eV and 25%, with differences under 50% off and 85% right in sign). RPBE met it. Trends between faces are barely tested. No measured case had a halogen, a precursor or a large ligand, or was on Mo or a silicide.", "That check is of clean faces. Among spectators only two values were checked, water's binding among O on Ru and CO's barrier to burning among O on Rh (with 0.44 of a layer, against the measured 0.5), and the mean absolute error was 0.18 eV (20% of the mean size) in rev-vdW-DF2, 0.33 (37%) in r²SCAN+rVV10, 0.18 (21%) in optB88-vdW and 0.27 (30%) in RPBE. These are too few for a pass.", "A lower arrangement may exist. A fragment that is no step's reactant has seldom had such a start.", "Of 161 random states and tops on covered faces, a search twice as long from another seed found one lower by over 0.1 eV for 29 (18%), by 1.12 eV at most, and only a higher one for 25. It found one for 1 of the 2 that had none.", "In 14 random cases with no spin in the narrower cells, VASP's r²SCAN+rVV10 gave the saddles' heights over their two ends within 0.008 eV of this program's on average (1.0% of their mean size), and 0.04 eV at worst."], "outcome": "The top is a saddle that was converged on DFT's forces, with a negative curvature along its mode. DFT relaxations from its two sides gave the structures before and after it. Those could stop at 0.05 eV/Å, so either may be a shelf and no true minimum.", "top_above_the_reactants_eV": {"covered": {"rev-vdW-DF2": 3.19, "r²SCAN+rVV10": 3.4, "optB88-vdW": 3.14, "RPBE": 4.15, "range": "1.01 eV, 29% of their mean size (0.26 eV without RPBE)"}, "clean": {"rev-vdW-DF2": 0.56, "r²SCAN+rVV10": 0.69, "optB88-vdW": 0.65, "RPBE": 0.81}}, "top_above_the_free_molecule_eV": {"covered": {"rev-vdW-DF2": 2.79, "r²SCAN+rVV10": 2.93, "optB88-vdW": 2.58, "RPBE": 4.49, "range": "1.91 eV, 60% of their mean size (0.35 eV without RPBE)", "signs": "agree"}, "clean": {"rev-vdW-DF2": 0.17, "r²SCAN+rVV10": 0.28, "optB88-vdW": 0.15, "RPBE": 1.04}}, "top_above_the_products_eV": {"covered": {"rev-vdW-DF2": 2.49, "r²SCAN+rVV10": 2.99, "optB88-vdW": 2.49, "RPBE": 2.58, "range": "0.50 eV, 19% of their mean size (0.50 eV without RPBE)"}, "clean": {"rev-vdW-DF2": 1.86, "r²SCAN+rVV10": 2.09, "optB88-vdW": 1.94, "RPBE": 2.06}}, "reaction_energy_eV": {"covered": {"rev-vdW-DF2": 0.7, "r²SCAN+rVV10": 0.41, "optB88-vdW": 0.65, "RPBE": 1.56, "range": "1.15 eV, 139% of their mean size (0.29 eV without RPBE)", "signs": "agree"}, "clean": {"rev-vdW-DF2": -1.3, "r²SCAN+rVV10": -1.4, "optB88-vdW": -1.29, "RPBE": -1.25}}, "rise_of_the_top_from_the_clean_face_eV": {"rev-vdW-DF2": 2.63, "r²SCAN+rVV10": 2.64, "optB88-vdW": 2.44, "RPBE": 3.45, "range": "1.01 eV, 36% of their mean size (0.20 eV without RPBE)", "signs": "agree"}, "rates": {"about": "By transition-state theory, at kT/h over the highest in free energy of the top and the two sides, with no tunnelling, diffusion or count of equivalent paths. Where two fragments meet, a constant is per site, and is to be multiplied by both coverages. The adsorbate's atoms vibrate harmonically on a rigid slab, with imaginary modes and those under 50 cm⁻¹ raised to that, which understates the entropy of what is loosely bound. They leave out the layer's own vibrations and the entropy of its arrangements.", "°C": [200, 300, 400], "forward": {"rev-vdW-DF2_zero_point_change_to_the_top_eV": -0.03, "rev-vdW-DF2_prefactor_over_the_top_at_300_°C_per_s": "6.3e+11", "log10_rate_constant_per_s": {"rev-vdW-DF2": [-21.9, -16.0, -11.8], "r²SCAN+rVV10": [-24.1, -17.8, -13.4], "optB88-vdW": [-21.3, -15.5, -11.5], "RPBE": [-32.0, -24.4, -19.0], "range": [10.7, 8.9, 7.5], "range_without_RPBE": [2.8, 2.3, 1.9]}}, "backward": {"rev-vdW-DF2_zero_point_change_to_the_top_eV": -0.03, "rev-vdW-DF2_prefactor_over_the_top_at_300_°C_per_s": "8.0e+12", "log10_rate_constant_per_s": {"rev-vdW-DF2": [-13.4, -8.7, -5.5], "r²SCAN+rVV10": [-18.7, -13.1, -9.2], "optB88-vdW": [-13.3, -8.7, -5.5], "RPBE": [-14.3, -9.6, -6.2], "range": [5.4, 4.4, 3.7], "range_without_RPBE": [5.4, 4.4, 3.7]}}, "from_the_gas": {"about": "Of an ideal gas that is trapped at every collision, and then either leaves or takes this step, on 15 sites a nm². It assumes a free way to where the path begins, which may be a ready hole in the layer, so the real chance may be orders of magnitude lower.", "collisions_per_site_and_s_at_10_Pa": [6900.0, 6300.0, 5800.0], "log10_chance_per_collision_if_the_way_in_is_free": {"rev-vdW-DF2": [-34.2, -28.9, -25.1], "r²SCAN+rVV10": [-35.6, -30.0, -26.0], "optB88-vdW": [-32.0, -27.0, -23.5], "RPBE": [-52.3, -43.8, -37.7], "range": [20.3, 16.8, 14.2], "range_without_RPBE": [3.6, 3.0, 2.5]}}}, "in_rev-vdW-DF2": {"apart": {"SiHCl3*": "it lies clear of the slab", "Cl*": "Cl to 1 Si", "SiHCl2*": "Si to 1 Si"}, "along_the_path": {"before": {"eV_against_the_top_on_the_structures_mesh": -1.36, "parting_Cl1–Si2_Å": 2.04, "bonded": "no bond to the slab"}, "top": {"eV_against_the_top_on_the_structures_mesh": 0.0, "parting_Cl1–Si2_Å": 2.52, "bonded": "Cl to 1 Si; Si to 1 Si"}, "after": {"eV_against_the_top_on_the_structures_mesh": -0.54, "parting_Cl1–Si2_Å": 3.24, "bonded": "Cl to 1 Si; Si to 1 Si"}}, "at_the_top": {"bonds_to_the_slab_Å": {"Cl1–Si(s)": [2.23], "Si2–Si(s)": [2.93]}, "own_bonds_Å": {"Cl1–Si2": 2.52, "Si2–H3": 1.49, "Si2–Cl4": 2.03, "Si2–Cl5": 2.03}, "bader_charge_e": -0.14, "bader_charges_e": {"Cl1": -0.61, "Si2": 2.38, "H3": -0.55, "Cl4": -0.68, "Cl5": -0.68}, "work_function_eV": {"the_layer_alone": 6.87, "with_it": 6.34}, "wavenumbers_cm-1": "193i 52 57 66 84 100 163 169 193 277 452 593 638 742 2125", "to_the_nearest_spectators_Å": ["H3–F(l) 2.57", "H3–F(l) 2.67", "Si2–F(l) 2.96"], "structure_Å": "Cl1 0.00 0.00 1.33; Si2 2.35 0.33 2.19; H3 3.76 0.72 1.93; Cl4 1.65 1.73 3.49; Cl5 2.38 -1.52 3.01; Si(s) 0.36 0.30 -0.85; Si(s) 2.70 0.23 -0.71; F(l) 5.66 2.40 1.56; F(l) 6.18 -0.17 1.23; F(l) 2.75 2.97 0.90"}}, "notes": ["In RPBE the reactant lies above the free molecule at this structure, so barriers and rates from that state mean little there."], "doubts": ["Some of these results are doubtful; see the notes after them."], "notes_on_the_results": {"doubts": ["SiHCl3*, with the layer, moves an atom of the slab by about 1.34 Å, so it doesn't simply lie on the face as that was cut.", "Cl*, with the layer, moves an atom of the slab by about 1.48 Å, so it doesn't simply lie on the face as that was cut.", "SiHCl2*, with the layer, moves an atom of the slab by about 1.69 Å, so it doesn't simply lie on the face as that was cut.", "In rev-vdW-DF2 2 of 4 starts of SiHCl2* didn't stay as they were. The lowest of those moved an atom of the surface by 2.2 Å, 0.09 eV above the given state.", "In rev-vdW-DF2 1 of 5 starts of SiHCl2* on the clean face didn't stay as they were. The lowest of those became SiHCl* + Cl*, 0.03 eV below the given state, which may be short-lived.", "The top, with the layer, moves an atom of the slab by about 1.83 Å, so it doesn't simply lie on the face as that was cut."]}, "run_times": ["a search for a fragment's layers with the learned potential PET-MAD (113 atoms): 2,383 s on 16 vCPUs (AMD EPYC).", "anneals by molecular dynamics, and relaxations with a learned potential, and not DFT (102 atoms): 85 s on one shared H100.", "relaxations with a learned potential, and not DFT (102 atoms): 3 s on one shared H100.", "rev-vdW-DF2 relaxation of a slab in our DFT code, 5 runs (102 atoms): 80 to 124 s each on 16 vCPUs (AMD EPYC, Intel Xeon).", "rev-vdW-DF2 single point on a slab in our DFT code, with a search for lower electronic states, 4 runs (102 to 107 atoms): 32 to 389 s each on 16 vCPUs (AMD EPYC, Intel Xeon).", "a search for a fragment's poses with the learned potential PET-MAD (89 atoms): 430 s on 16 vCPUs (AMD EPYC).", "a search for a step's saddles with the learned potential PET-MAD, 2 runs (89 to 107 atoms): 1,259 to 3,958 s each on 16 vCPUs (AMD EPYC).", "a search for a fragment's poses among spectators with the learned potential PET-MAD (107 atoms): 1,286 s on 16 vCPUs (AMD EPYC).", "rev-vdW-DF2 search for a saddle and its ends in our DFT code, with the learned potential PET-MAD choosing the steps (107 atoms): 4,378 s on 16 vCPUs (Intel Xeon).", "r²SCAN+rVV10 single point on a slab in our DFT code, with a search for lower electronic states, 2 runs (102 to 107 atoms): 137 to 179 s each on 16 vCPUs (AMD EPYC).", "optB88-vdW single point on a slab in our DFT code, with a search for lower electronic states, 2 runs (102 to 107 atoms): 64 to 84 s each on 16 vCPUs (AMD EPYC, Intel Xeon).", "RPBE single point on a slab in our DFT code, with a search for lower electronic states, 2 runs (102 to 107 atoms): 32 to 118 s each on 16 vCPUs (AMD EPYC, Intel Xeon).", "rev-vdW-DF2 force constants of an adsorbate by finite differences in our DFT code (107 atoms): 547 s on 16 vCPUs (AMD EPYC)."]}